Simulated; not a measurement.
{"formula": "ZnNiAs2O7", "space_group": "P2_1/c", "property": "electric field gradients and quadrupole couplings", "method": {"name": "r²SCAN+U (U = 2.4 eV on Ni)", "program": "our DFT code", "known_error": "In our tests on 74 crystals, none a known magnet or with a U, 83 quadrupole couplings lay typically 10% from the measured ones, but small ones can be far off, and in four salts with nearly degenerate d orbitals Fe's Mössbauer splittings were mostly 1.6 to 3 times too large."}, "notes": ["The gradients are for atoms at rest. Vzz is the tensor's principal value of largest size. A coupling is the size of eQVzz/h, for the isotope's tabulated quadrupole moment Q (Stone, IAEA, INDC(NDS)-0833, 2021). A site's number counts its element's sites in the structure's order.", "The gradient at Ni is less sure than the known error says. In our repeats of gradients over 0.3 × 10²¹ V/m² that passed our other checks, our DFT code's and VASP's sizes differed by over a quarter at 17 of 48 sites of Ni and 12 of 44 of Ir, against 4% of all others.", "The gradients are those of the magnetic state, whose order, uneven filling of the orbitals or slight distortion can give a site a gradient or an asymmetry that the structure's symmetry forbids. Where it makes a site's atoms differ, the largest is given. An NQR line leaves out the hyperfine field of that order, which would split it.", "The remaining notes are on the crystal's structure and ground state.", "In our tests on oxides of divalent Mn or Ni, the gap in r²SCAN with a U was mostly too narrow, by up to 1.8 eV.", "r²SCAN+U can choose the wrong magnetic order, or give one to a crystal that really has none."], "structure": {"cell": {"a": 7.173, "b": 8.508, "c": 9.54, "beta": 113.97}, "sites": [["Zn", "4e", 0.2337, 0.0666, 0.1135], ["Ni", "4e", 0.3089, 0.0647, 0.6773], ["As", "4e", 0.0509, 0.7367, 0.735], ["As", "4e", 0.4753, 0.7253, 0.0368], ["O", "4e", 0.022, 0.595, 0.6054], ["O", "4e", 0.1123, 0.5907, 0.1881], ["O", "4e", 0.1505, 0.2451, 0.7172], ["O", "4e", 0.2372, 0.6652, 0.9062], ["O", "4e", 0.3687, 0.2397, 0.5551], ["O", "4e", 0.4547, 0.6014, 0.6143], ["O", "4e", 0.4781, 0.0742, 0.3409]], "relaxed_in": "r²SCAN+U (U = 2.4 eV on Ni)", "starting_structure": "a calculated one from the Materials Project"}, "values": {"sites": {"Zn": {"Vzz_1e21_V_per_m2": -2.84, "asymmetry": 0.76, "isotope": "67Zn", "quadrupole_coupling_size_MHz": 8.39, "highest_NQR_line_MHz": 2.31}, "Ni": {"Vzz_1e21_V_per_m2": 6.68, "asymmetry": 0.28, "isotope": "61Ni", "quadrupole_coupling_size_MHz": 26.2, "highest_NQR_line_MHz": 13.3}, "As1": {"Vzz_1e21_V_per_m2": 12.8, "asymmetry": 0.29, "Vzz_axis": "towards a neighbouring O", "isotope": "75As", "quadrupole_coupling_size_MHz": 96.5, "highest_NQR_line_MHz": 48.9}, "As2": {"Vzz_1e21_V_per_m2": 11.8, "asymmetry": 0.21, "Vzz_axis": "towards a neighbouring O", "isotope": "75As", "quadrupole_coupling_size_MHz": 88.7, "highest_NQR_line_MHz": 44.7}, "O1": {"Vzz_1e21_V_per_m2": 13.4, "asymmetry": 0.64, "isotope": "17O", "quadrupole_coupling_size_MHz": 8.32, "highest_NQR_line_MHz": 2.34}, "O2": {"Vzz_1e21_V_per_m2": 15.1, "asymmetry": 0.25, "isotope": "17O", "quadrupole_coupling_size_MHz": 9.32, "highest_NQR_line_MHz": 2.76}, "O3": {"Vzz_1e21_V_per_m2": 13.2, "asymmetry": 0.43, "isotope": "17O", "quadrupole_coupling_size_MHz": 8.18, "highest_NQR_line_MHz": 2.37}, "O4": {"Vzz_1e21_V_per_m2": 15.1, "asymmetry": 0.54, "isotope": "17O", "quadrupole_coupling_size_MHz": 9.38, "highest_NQR_line_MHz": 2.68}, "O5": {"Vzz_1e21_V_per_m2": 13.6, "asymmetry": 0.43, "isotope": "17O", "quadrupole_coupling_size_MHz": 8.45, "highest_NQR_line_MHz": 2.45}, "O6": {"Vzz_1e21_V_per_m2": 13.6, "asymmetry": 0.61, "isotope": "17O", "quadrupole_coupling_size_MHz": 8.42, "highest_NQR_line_MHz": 2.37}, "O7": {"Vzz_1e21_V_per_m2": 14.0, "asymmetry": 0.4, "isotope": "17O", "quadrupole_coupling_size_MHz": 8.64, "highest_NQR_line_MHz": 2.52}}}, "ground_state": {"method": "r²SCAN+U", "program": "our DFT code", "energy_above_hull_meV_per_atom": 21, "magnetic_order": "antiferromagnetic"}, "notes_on_the_results": {"notes": ["By Löwdin's projections, As1's p orbital along the axis of Vzz holds 0.65 electrons, and the two across it 0.66 each on average; As2's p orbital along the axis of Vzz holds 0.65 electrons, and the two across it 0.66 each on average. These counts move charge from anions to cations, so they compare only between sites with like neighbours, and to about 0.03 electron. In our tests an imbalance of under 0.2 electron followed the gradient poorly."]}, "run_times": {"this_property": ["Our DFT code, r²SCAN+U single point with electric field gradients (44 atoms, 72 k-points, spin-polarised): 3.3 min on 16 vCPUs (AMD EPYC).", "Our DFT code, r²SCAN+U single point (44 atoms, 72 k-points, spin-polarised): 3.1 min on 16 vCPUs (AMD EPYC).", "Together these used 1.7 vCPU-hours."]}}